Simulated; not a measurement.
{"formula": "NbO(AsO4)", "space_group": "P4/n", "property": "point defect", "of": {"defect": "As vacancy"}, "method": {"name": "r²SCAN supercell at one k-point, searched from several starting structures in PBEsol, corrected for its size, and set against HSE06's band edges", "program": "VASP 6.6.1, with our DFT code for the band edges and the permittivity, and pydefect 0.10.1 for the correction"}, "notes": ["Charges from +3 to −5 were calculated, in a supercell of 84 atoms whose images lie 10.1 Å apart. There, at one mean-value k-point, away from Γ, VASP relaxed 60 defect structures with PBEsol, and then, with r²SCAN, the best at each charge that the defect held. A relaxation stops, often at its first step in the second functional, once it is predicted to gain under 4 meV more in the first or 8 meV in the second, and that gain is counted. One that runs out of steps may have up to 50 meV left. The size correction (after Kumagai and Oba) uses a static permittivity of 7.8 to 16.2 by axis.", "The remaining notes are on the crystal's structure and ground state.", "In a wide-gap oxide of Ti, V, Nb, Ta, Mo or W, the gap in r²SCAN is typically 0 to 15% below the measured edge of absorption, by our tests."], "caution": "Some of these results are doubtful; see the notes after them.", "structure": {"origin_choice": 2, "cell": {"a": 6.569, "c": 4.083}, "sites": [["Nb", "2c", 0.25, 0.25, 0.2932], ["As", "2a", 0.25, 0.75, 0], ["O", "2c", 0.25, 0.25, 0.7257], ["O", "8g", 0.0464, 0.6974, 0.7675]], "relaxed_in": "r²SCAN", "starting_structure": "a calculated one, made by putting other elements into a structure from the Materials Project or the Crystallography Open Database and relaxing it with the learned potential PET-OMat"}, "values": {"host_band_gap_eV": 4.83, "stable_charges": [3, 2, 0, -1, -2, -3, -5], "further_charges_may_be_stable": true, "transition_levels": [{"charges": "+3/+2", "above_valence_band_eV": 0.97, "below_conduction_band_eV": 3.86}, {"charges": "+2/0", "above_valence_band_eV": 2.11, "below_conduction_band_eV": 2.73}, {"charges": "0/-1", "above_valence_band_eV": 2.67, "below_conduction_band_eV": 2.16}, {"charges": "-1/-2", "above_valence_band_eV": 2.84, "below_conduction_band_eV": 1.99}, {"charges": "-2/-3", "above_valence_band_eV": 2.85, "below_conduction_band_eV": 1.98}, {"charges": "-3/-5", "above_valence_band_eV": 3.11, "below_conduction_band_eV": 1.73}], "formation_energy_with_fermi_level_at_valence_band_top_eV": {"+3": 1.77, "+2": 2.74, "+1": 4.86, "0": 6.95, "-1": 9.63, "-2": 12.47, "-3": 15.32, "-5": 21.53}, "formation_energy_with_fermi_level_in_mid_gap_eV": 6.95, "growth_for_these_energies": {"favours_the_defect": "most", "chemical_potentials_from_elements_at_0_K_eV": {"As": -1.86}, "in_equilibrium_with": ["O₂ gas at 1000 K and 1 bar", "solid Nb₉O₂₁(AsO₄) from the Materials Project"]}, "opposite_growth": {"chemical_potentials_from_elements_at_0_K_eV": {"As": -0.98}, "in_equilibrium_with": ["solid Nb₉O₂₁(AsO₄) from the Materials Project", "solid As₂O₃ from the Materials Project"], "adds_to_formation_energy_eV": 0.88}, "unpaired_electrons": {"+3": 0, "+2": 1, "0": 1, "-1": 2, "-2": 1, "-3": 0, "-5": 0}, "capture_of_a_carrier": {"charge_before": -1, "captures": "hole", "zero_phonon_line_eV": 2.67, "relaxation_energy_eV": 1.52, "mean_phonon_energy_meV": null, "huang_rhys_factor": null, "classical_barrier_to_nonradiative_capture_eV": null, "emission_peak_if_radiative_eV": 1.15, "emission_width_at_300_K_eV": 0.7}}, "ground_state": {"method": "r²SCAN", "program": "our DFT code", "energy_above_hull_meV_per_atom": 0, "magnetic_order": "none"}, "notes_on_the_results": {"notes": ["Aligned by the mean electrostatic potential, HSE06's valence-band top lies 0.76 eV below r²SCAN's, and its conduction-band bottom 0.46 eV above r²SCAN's, whose gap is 3.61 eV with the supercell's settings. Unless it is said below, a deep level stays put while those edges move, so its depth changes by that edge's shift.", "The level (+2/0) takes more than one electron at once, but there the charge +1 lies 0.01 eV higher, so near that a negative U isn't shown. The level (−3/−5) takes more than one electron at once (negative U), and there the charge −4 lies 0.35 eV higher with its hole self-trapped (and its self-interaction taken out).", "At a charge of −5, its 4 nearest O (at first 1.68 Å away) move about 0.2 Å outwards. At a charge of −3, one O atom nearby moves 1.0 Å, and then has 1 O at 1.38 Å, while one other O atom moves 0.5 Å. At a charge of −2, with one unpaired electron and 86% of the atoms' spin on two O, one O atom nearby moves 1.0 Å, and then has 1 O at 1.31 Å, while one other O atom moves 0.5 Å. At a charge of −1, with two unpaired electrons and 88% of the atoms' spin on two O, one O atom nearby moves 1.5 Å, into the empty site, and then has 1 O at 1.23 Å. At a charge of 0, with one unpaired electron and 94% of the atoms' spin on three O, one O atom nearby moves 1.8 Å, into the empty site, and then has 2 O at 1.36 Å.", "At a charge of −1 the defect can capture a hole from the valence-band top, which frees 2.67 eV. The atoms then rearrange, by 14.3 amu^½ Å in mass-weighted distance, and give 1.52 eV to phonons, so the emission peaks at 1.15 eV. Of that relaxation, 0.24 eV is the correction for the cell's size, mostly for the ions' polarisation beyond it. The motion and its forces are only those within the cell. An atom moves by 1.5 Å or more, so that distance is too long if a like site lies nearer. By the forces that set off that motion, the phonons' mean energy is 33 meV, and so the Huang–Rhys factor is 46. That makes the band 0.53 eV wide at half its height in the cold, and 0.70 eV at 300 K. The two states' parabolas cross 0.22 eV up, which is the classical barrier to capture without light. Any error in HSE06's gap passes into these energies. One pair of parabolas doesn't describe so long a move, so the phonons' energy, the Huang–Rhys factor and the barrier can't be trusted. The hole is taken from its band's edge, though by this method it first traps itself in this crystal, by 0.60 eV, which would lower the zero-phonon line by as much. In our tests in GaN, this method's emission peaks were 0.15 to 0.9 eV too low.", "At a charge of −3 or above, the vacancy's holes can bond the anions around it in many ways. So further starting structures brought those anions together, or moved one towards the empty site. The most promising new structures, if any, were also relaxed in r²SCAN, and count where it finds them clearly lower. A still lower one isn't ruled out. At a charge of −5 the correction for the cell's size is 3.7 eV. It takes the charge as a point, and hasn't been tested here at so high a charge, so what rests on that state is less sure than usual.", "With the Fermi level at the valence-band top, the formation energy is 18.77 eV at a charge of −4. By these runs that charge is never stable.", "O₂ is taken as no richer than at 1000 K and 1 bar, and all else is at 0 K. With the Fermi level less than 0.53 eV below the conduction-band bottom its energy is below zero, so it would form until it had pushed the Fermi level back.", "The size correction reaches 3.7 eV, so the energy at a charge of −3 and −5 is less sure. The charges −1 and −2 are stable by 0.08 eV at most, which is within this method's error, so they may not all be stable. Its structure at a charge of +3 and +2 isn't described here, and may differ by bonds that are broken or made. Each charge's spin was chosen at a k-point that splits degenerate levels, and in PBEsol unless another came close there, so a higher one may be the true one. Only the nearest neighbours are listed, so longer bonds may be left out. In such a compound of Nb, HSE06's gap may be too wide as well as too narrow, and the levels' depths err with it. The edges' error also passes into the formation energies of charged states, and of those with a shallow or localised carrier."], "on_the_method": {"known_error": "This sort of defect wasn't checked systematically, but donors' levels deeper than 0.1 eV were 0.4 eV from measured ones on average, and anion vacancies' 0.6 eV; formation energies were 0.5 eV off for Schottky and Frenkel pairs, nearly all in halides, and a like calculation of neutral oxygen vacancies was 0.8 eV off."}}, "run_times": {"this_property": ["Our DFT code, r²SCAN single point (14 atoms, 48 k-points): 6 s on 4 vCPUs (AMD EPYC).", "Our DFT code, HSE06 single point with band energies (14 atoms, 45 k-points, bands at 2 k-points): 24 s on 16 vCPUs (Intel Xeon).", "Our DFT code, r²SCAN single point with band energies (14 atoms, 128 k-points, bands at 4 k-points): 11 s on 4 vCPUs (Intel Xeon).", "Our DFT code, r²SCAN DFPT Γ-point phonons, permittivity and Born charges with their ground state (14 atoms, 48 k-points, further k-points of its own for the field's response): 87 s on 4 vCPUs (AMD EPYC).", "pydefect, finite-size charge corrections, 80 runs: 2 to 4 s each on 4 vCPUs, summing to 3.7 min.", "Its runs, timed or not, include those on the perfect crystal, and any on an element, but not those behind its hull of competing phases."]}}